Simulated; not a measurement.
{"formula": "NiIn", "space_group": "Pm-3m", "property": "relaxed structure and formation energy", "method": {"name": "r²SCAN", "program": "dft", "known_error": "On alloys and other crystals with few anions or none in our tests, it missed measured formation enthalpies by 0.05 eV per atom and volumes by 1.5% on average."}, "notes": ["A learned potential took the relaxation's first steps, and DFT finished it. No distortion of lower symmetry was looked for, except any that an order of spins or orbitals brings, so the crystal may be unstable against one.", "The hull is built from a list of measured and predicted phases of these elements, in the same method. Most of those were relaxed by a learned potential and then loosely by DFT, which in a few left the potential's cell as it was.", "In our tests the cohesive energies of 22 transition metals missed by 0.4 eV per atom on average, and a compound carries its elements' errors in proportion.", "The states at the Fermi level are averaged over about 0.1 eV.", "The formation energy is relative to ferromagnetic fcc Ni and tetragonal In.", "A real form can lie above another if it is made at high pressure or temperature. DFT can also misrank two forms, as r²SCAN puts rutile above anatase, and hcp Co above bcc."], "structure": {"cell": {"a": 3.114}, "sites": [["Ni", "1a", 0, 0, 0], ["In", "1b", 0.5, 0.5, 0.5]], "relaxed_in": "r²SCAN", "before_relaxation": {"source": "a calculated one from the Materials Project", "space_group": "Pm-3m", "cell": {"a": 3.147}, "sites": [["Ni", "1a", 0, 0, 0], ["In", "1b", 0.5, 0.5, 0.5]]}}, "values": {"formation_energy_eV_per_atom": -0.117, "energy_above_hull_meV_per_atom": 106, "cohesive_energy_eV_per_atom": 3.64, "band_gap_eV": 0.0, "states_at_fermi_level_per_eV_per_atom": 0.43, "unenhanced_sommerfeld_coefficient_mJ_per_K2_per_mol_of_atoms": 1.0, "density_g_per_cm3": 9.54, "volume_Å3_per_atom": 15.1, "magnetic_order": "none", "dimensions_of_bonding": 3, "is_polar": false, "nearest_neighbours_Å": {"Ni–In": 2.7}, "neighbours": {"Ni": "8 In at 2.70 Å and 6 Ni at 3.11 Å", "In": "8 Ni at 2.70 Å and 6 In at 3.11 Å"}, "lowest_mixture_of_other_formulas": [{"formula": "Ni2In3", "space_group": "P-3m1", "share_of_atoms": 0.5, "formation_energy_eV_per_atom": -0.223, "structure_is_from": "the Materials Project"}, {"formula": "Ni3In2", "space_group": "P6_3/mmc", "share_of_atoms": 0.5, "formation_energy_eV_per_atom": -0.155, "structure_is_by_analogy": true}], "energy_above_that_mixture_meV_per_atom": 73}, "measured": ["Measured on InNi (P6/mmm): formation enthalpy -47.35 kJ/mol (298.15 K, experimental value quoted from Schmid)."], "notes_on_the_results": {"notes": ["The crystal lies 106 meV per atom above another structure of this formula, one from the Materials Project in space group P6/mmm. That structure has a formation energy of −0.222 eV per atom and 17.0 Å³ per atom, and is listed with 6 atoms in its primitive cell. On its own mesh of k-points, that structure's gap is zero in r²SCAN. The Materials Project or the COD lists a sample in that space group.", "The relaxed crystal is itself among the listed phases, one from the Materials Project, and the Materials Project or the COD lists a sample in its space group.", "No lower state came from starting with parallel spins."]}, "run_times": {"relaxation_and_ground_state": ["r²SCAN single point, 4 runs (2 atoms): from 2 s (2,048 k-points, light settings) to 8 s (2,048 k-points, spin-polarised, light settings) on 4 vCPUs (AMD EPYC), summing to 16 s.", "r²SCAN relaxation, 2 runs (2 atoms): 7 s (2,916 k-points, 5 steps) and 11 s (6,750 k-points, 4 steps) on 4 vCPUs (AMD EPYC).", "r²SCAN single point with band energies (2 atoms, 1,458 k-points, bands at 231 k-points): 2 s on 4 vCPUs (AMD EPYC).", "Together these used 2.4 vCPU-minutes."]}}